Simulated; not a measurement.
{"formula": "Na3Ni2RuO6", "space_group": "C2/m", "property": "magnetic ground state among collinear orders", "method": {"name": "r²SCAN+U (U = 2.4 eV on Ni)", "program": "dft", "known_error": "On oxides and halides with a U in our tests, it told rightly whether a magnet has a net moment or is an antiferromagnet in 158 of 184, missed measured ordered moments by 0.3 μB on average, and gave an order to 10 of 11 that really have none. Its competing phases and elements may have used any of our builds. Put on one zero, their energies agreed within 0.13 meV per atom in nine of ten, but about one magnetic run in fifty ended in another state."}, "notes": ["The moments are spins alone, and a site's is that within a sphere whose radius is about 0.4 of its atom's shortest bond. That holds only a third to three quarters of a 4d or 5d ion's spin.", "A label such as O1 counts that element's sites, in the structure's order."], "caution": "Some of these results are doubtful; see the notes after them.", "structure": {"cell": {"a": 5.261, "b": 9.111, "c": 5.539, "beta": 108.49}, "sites": [["Na", "2a", 0, 0, 0], ["Na", "4g", 0, 0.3277, 0], ["Ni", "4h", 0, 0.1664, 0.5], ["Ru", "2d", 0, 0.5, 0.5], ["O", "4i", 0.2518, 0, 0.7029], ["O", "8j", 0.2262, 0.3416, 0.7032]], "relaxed_in": "r²SCAN+U (U = 2.4 eV on Ni)", "starting_structure": "a calculated one from the Open Quantum Materials Database"}, "values": {"magnetic_order": "antiferromagnetic", "kind_of_order_is_decided_in_this_method": false, "net_moment_μB_per_formula_unit": 0.0, "site_moments_μB": {"Ni": [1.65, -1.65], "Ru": [1.62, -1.62], "O1": [0.03, -0.03]}, "list_of_orders": [{"order": "the ground state's order (spins opposed in none of the Ni–Ni pairs at 3.03 Å, all of the Ni–Ru pairs at 3.03 Å, none at 5.57 Å and all of the Ni–Ni pairs at 5.57 Å)", "energy_meV_per_magnetic_atom": -42}, {"order": "Ni opposed to Ru (spins opposed in none of the Ni–Ni pairs at 3.03 Å, all of the Ni–Ru pairs at 3.03 Å, all at 5.57 Å and none of the Ni–Ni pairs at 5.57 Å)", "energy_meV_per_magnetic_atom": -42}, {"order": "spins opposed in 2/3 of the Ni–Ni pairs at 3.03 Å, 2/3 of the Ni–Ru pairs at 3.03 Å, half at 5.57 Å and 3/4 of the Ni–Ni pairs at 5.57 Å", "energy_meV_per_magnetic_atom": -32}, {"order": "spins opposed in all of the Ni–Ni pairs at 3.03 Å, half of the Ni–Ru pairs at 3.03 Å, half at 5.57 Å and half of the Ni–Ni pairs at 5.57 Å", "energy_meV_per_magnetic_atom": -17.2}, {"order": "parallel spins", "energy_meV_per_magnetic_atom": 0}]}, "ground_state": {"method": "r²SCAN+U", "program": "dft", "energy_above_hull_meV_per_atom": 0}, "notes_on_the_results": {"notes": ["By their coarse meshes of k-points, the list's energies can be several meV off.", "The magnetic order is undecided, since the lowest states are too close to rank with confidence. One of them has a net moment of 1.0 μB per formula unit, and the values are for another. Spins are opposed in all of the Ni–Ru pairs at 3.04 Å.", "This is the lowest state found from 14 collinear starts. The list's distances and energies, per Ni or Ru atom, are from rougher runs with fewer k-points, on the structure relaxed from parallel spins. With the two compared states relaxed and with the full k-points, this state lies 46 meV per Ni or Ru atom below parallel spins. The list leaves out further states, from −32 up.", "The crystal has moments on Ru, which has no U, and in our tests on such compounds the gap in r²SCAN+U was typically a third of HSE06's.", "The ground state leaves out spin–orbit coupling, which is strong on Ru, and can change or remove the moments, and with them the order and any gap."]}}